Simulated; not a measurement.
{"formula": "Tl3NpSb2Te6", "space_group": "C2/m", "property": "band gap", "method": {"name": "HSE06, without phonons or spin–orbit coupling", "program": "dft", "known_error": "We have no test on such magnets, and in our tests on four magnetic dioxides of actinides HSE06 missed the measured gap by 0.3 eV on average."}, "notes": ["Whether the gap is direct is judged in the zone of the magnetic cell, which is twice as large as the crystal's primitive cell and folds its bands.", "Spin–orbit coupling, which is left out, may narrow or close this gap.", "In our tests on 202 insulators with thallium, it took 0.15 eV off the gap in the median, and up to 1.0.", "HSE06 with spin–orbit coupling isn't set up here for magnets.", "The remaining notes are on the crystal's structure and ground state.", "A partly filled 5f shell has several states in r²SCAN, and a calculation can end in one that is up to 0.1 eV per atom above the lowest, with another gap and another ranking of the magnetic orders.", "The ground state's moments on neptunium are the spins alone, without the orbital moments that spin–orbit coupling brings. The real moments on neptunium, and their order, may be quite different, or they may vanish.", "The ground state's band edges weren't searched for again with spin–orbit coupling, so its gap with that may be too wide. The ground state's two gaps alone don't show whether spin–orbit coupling has inverted the bands.", "r²SCAN+rVV10 can choose the wrong magnetic order, or give one to a crystal that really has none."], "caution": "The crystal's structure or ground state is in some doubt; see the notes after the results.", "values": {"band_gap_eV": 0.91, "gap_type": "indirect", "least_direct_gap_eV": 1.13, "band_gap_with_spin_orbit_eV": null}, "structure": {"cell": {"a": 7.739, "b": 13.382, "c": 8.352, "beta": 107.95}, "sites": [["Tl", "2a", 0, 0, 0], ["Tl", "4g", 0, 0.3372, 0], ["Np", "2d", 0, 0.5, 0.5], ["Sb", "4h", 0, 0.1663, 0.5], ["Te", "4i", 0.2318, 0, 0.7163], ["Te", "8j", 0.2439, 0.3302, 0.7209]], "relaxed_in": "r²SCAN+rVV10", "starting_structure": "a calculated one from the Alexandria database"}, "ground_state": {"method": "r²SCAN+rVV10", "program": "dft", "energy_above_hull_meV_per_atom": 10, "band_gap_eV": 0.66, "band_gap_with_spin_orbit_eV": 0.38, "magnetic_order": "antiferromagnetic", "kind_of_order_is_decided_in_this_method": false}, "notes_on_the_results": {"notes": ["The remaining notes are on the crystal's structure and ground state.", "Its orders lie further apart than couplings of spins could put them, mostly by their fillings of the 5f orbitals, so the order is in doubt."]}, "run_times": {"this_property": ["HSE06 single point with band energies, 2 runs (24 atoms, 12 k-points, bands at 6 k-points, spin-polarised): 48 to 81 min each on 32 vCPUs (Intel Xeon).", "PBEsol+U single point, with its SCF unconverged (24 atoms, 4 k-points, spin-polarised): 21 min on 4 vCPUs (Intel Xeon).", "PBEsol+U single point, 2 runs (24 atoms, 4 k-points, spin-polarised): 43 s to 8.6 min each on 4 vCPUs (Intel Xeon).", "PBEsol+U search for the lowest filling of the orbitals (24 atoms, 4 k-points, spin-polarised, light settings): 19 min on 4 vCPUs (Intel Xeon).", "Together these used 72 vCPU-hours."]}}